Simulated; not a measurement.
{"formula": "CeZn3", "space_group": "Cmcm", "property": "altermagnetism and spin splitting", "method": {"name": "r²SCAN", "program": "dft", "known_error": "Its classing of a given order agreed with a second analysis for all 137 antiferromagnets in our tests, so it is as sure as the calculated order and structure."}, "notes": ["In the calculated order, spins are opposed in half of the Ce–Ce pairs at 3.85 Å and in all at 4.57 Å. The real crystal's pattern can be another.", "The remaining notes are on the crystal's structure and ground state.", "r²SCAN leaves the 4f electron of trivalent Ce at the Fermi level, which can make an insulator a metal. A partly filled 4f shell has several states in r²SCAN, and a calculation can end in one that is up to 0.1 eV per atom above the lowest.", "r²SCAN can give a metal moments that are too large, or that the real one lacks, and can choose the wrong order."], "values": {"is_altermagnet": false, "largest_spin_moment_within_a_sphere_μB": 0.92}, "structure": {"cell": {"a": 4.571, "b": 10.298, "c": 6.541}, "sites": [["Ce", "4c", 0, 0.0986, 0.25], ["Zn", "4c", 0, 0.7969, 0.25], ["Zn", "8f", 0, 0.3802, 0.0598]], "relaxed_in": "r²SCAN", "starting_structure": "a calculated one from the Materials Project"}, "ground_state": {"method": "r²SCAN", "program": "dft", "energy_above_hull_meV_per_atom": 7, "magnetic_order": "antiferromagnetic"}, "notes_on_the_results": {"notes": ["It isn't an altermagnet, since a translation takes one spin's atoms to the other's, which makes the two spins' bands the same at every k-point. None of the orders that were searched is one."]}}